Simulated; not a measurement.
{"formula": "BaSnGe", "space_group": "P3m1", "property": "band gap", "method": {"name": "HSE06, without phonons or spin–orbit coupling, but for the values that name the coupling", "program": "dft"}, "notes": ["HSE06's band edges were sought on its k-mesh, at points where the ground state's bands lie at or near their edges, and where its own levels pointed to a narrower gap. So a place that symmetry doesn't fix is usually taken from those bands, and is only rough.", "The change that spin–orbit coupling makes to the gap is from HSE06 made self-consistent with it.", "In our tests on 16 gaps under 4 eV, HSE06 with the coupling was 0.2 eV narrower than measured on average, and it can be 1 eV narrower in an ionic crystal.", "Coordinates of k are in the reciprocal axes of the conventional cell."], "caution": "Some of these results are doubtful; see the notes after them.", "values": {"band_gap_eV": 0.07, "gap_type": "indirect", "valence_top_at": "near k = (0.1, 0, 0.4)", "conduction_bottom_at": "M", "least_direct_gap_eV": 0.13, "least_direct_gap_at": "near k = (0.1, 0, 0.39)", "band_gap_with_spin_orbit_eV": 0.0}, "structure": {"cell": {"a": 4.467, "c": 5.551}, "sites": [["Ba", "1a", 0, 0, 0], ["Sn", "1b", "1/3", "2/3", 0.4406], ["Ge", "1c", "2/3", "1/3", 0.6339]], "relaxed_in": "r²SCAN", "starting_structure": "a calculated one from the Alexandria database"}, "ground_state": {"method": "r²SCAN", "program": "dft", "energy_above_hull_meV_per_atom": 11, "band_gap_eV": 0.08, "band_gap_with_spin_orbit_eV": 0.06, "magnetic_order": "none"}, "notes_on_the_results": {"notes": ["With the coupling, any gap is under 0.05 eV."], "on_the_method": {"known_error": "In our tests on 27 semiconductors to which it gave under 1 eV, HSE06 missed the measured gap by 0.2 eV on average."}}, "run_times": {"this_property": ["HSE06 single point with band energies, 8 runs (3 atoms, 144 k-points): from 10 s (bands at 11 k-points) to 19 s (bands at 10 k-points) on 16 vCPUs, summing to 1.9 min.", "HSE06+SOC single point with band energies, 5 runs (3 atoms, 144 k-points): from 2.0 min (bands at 3 k-points) to 2.5 min (bands at 15 k-points) on 16 vCPUs (AMD EPYC), summing to 11 min.", "Together these used 3.5 vCPU-hours."]}}